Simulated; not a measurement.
{"formula": "RbFeMo2O8", "space_group": "P-3", "property": "altermagnetism and spin splitting", "method": {"name": "r²SCAN+U (U = 2.5 eV on Fe and 2.7 eV on Mo)", "program": "dft", "known_error": "Its classing of a given order agreed with a second analysis for all 137 antiferromagnets in our tests, so it is as sure as the calculated order and structure."}, "notes": ["These values belong to the calculated collinear order, which may well not be the real one, and another order would have others.", "The remaining notes are on the crystal's structure and ground state.", "In our tests on oxides, the gap in r²SCAN with a U missed measured ones by 0.5 eV on average, and was about as often too wide as too narrow.", "r²SCAN+U can choose the wrong magnetic order, or give one to a crystal that really has none."], "structure": {"cell": {"a": 5.603, "c": 7.579}, "sites": [["Rb", "1a", 0, 0, 0], ["Fe", "1b", 0, 0, 0.5], ["Mo", "2d", "1/3", "2/3", 0.2726], ["O", "2d", "1/3", "2/3", 0.0454], ["O", "6g", 0.1014, 0.3242, 0.3443]], "relaxed_in": "r²SCAN+U (U = 2.5 eV on Fe and 2.7 eV on Mo)", "starting_structure": "a calculated one from the Materials Project"}, "values": {"is_altermagnet": false, "largest_spin_moment_within_a_sphere_μB": 4.05}, "measured": ["Measured: ordered moment 3.9 μB (for Fe)."], "ground_state": {"method": "r²SCAN+U", "program": "dft", "energy_above_hull_meV_per_atom": 0, "magnetic_order": "antiferromagnetic"}, "notes_on_the_results": {"notes": ["In the calculated order, spins are opposed in 2/3 of the Fe–Fe pairs at 5.60 Å and in all at 7.58 Å. The real crystal's pattern can be another.", "It isn't an altermagnet, since a translation takes one spin's atoms to the other's, which makes the two spins' bands the same at every k-point. None of the orders that were searched is one."]}}